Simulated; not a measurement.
{"material": "amorphous SiO₂/largely crystalline HfO₂ with an oxide layer of 50% Li and 50% Sn, at 3.6×10¹⁴ cations/cm²", "family": "thinner and thicker dipole layers between amorphous silica and largely crystalline hafnia", "design": {"dopant": "Sn", "codopant": "Li", "share": 50, "cations": 4}, "added_cations_1e14_per_cm2": {"Li": 1.81, "Sn": 1.81}, "method": "Learned potentials made this structure. NEP89 quenched the two films, and PET-MAD relaxed them, and then, with every mass set to 25 u, melted the middle of the stack at 5000 K, held it at 3200 K for 4.5 ps, cooled it to 1400 K in 9 ps and then to 100 K, and relaxed it. r²SCAN at 500 eV (PAW, Γ point, dipole correction) then relaxed it for up to 12 steps, towards 0.12 eV/Å. Atoms tagged 0 stayed where the potentials put them, and those tagged 2 moved as one body. The undoped stacks' and crystalline oxides' values were calculated beforehand in the DFT code, with the same PAW files. A threshold shift is the vacuum step of a blank, which is the same stack with a layer of HfO₂, less this stack's. The blank's layer has as many cations as this one. What HSE06 adds to the blank is taken from a blank with eight. No cell was tested for whether bonds still join the silica to the hafnia.", "check_against_measurements": "At this dose the method failed its check. With La, Al and Y, mean shifts from the blank were 0.165 V off, where predicting no shift gives 0.166, though the three came out in the measured order. From the stack with no layer, which wasn't the check's zero, they were 0.05 V off. The measured values were interpolated or scaled from other doses, and the other elements and quantities are unchecked at this one. No measured shift was compared for Li. No measured shift was compared for Sn.", "limits": "There is no silicon channel, gate metal or fixed charge, and the layer was put at the interface by hand. The potentials have no explicit long-range electrostatics. PET-MAD's energies favour large dipoles more than r²SCAN's do, so it probably exaggerates differences between layers. The slab's free faces can set its gap. The melt's height is fixed by an assumed volume for each oxide, which the added thickness mostly repeats.", "note": "This is one small glass. Its step scatters from glass to glass by 0.6 to 1.2 V, depending on the layer, so only the mean of many is a prediction. A state's shares are as the DFT code divides it among the atoms, and another division would give other shares.", "zero_of_the_shifts": "The blank only adds HfO₂ to HfO₂, which should shift nothing, yet its vacuum step lies 0.21 ± 0.05 V from that of the stack with no layer, for an unknown cause. So the zero of these shifts is unsure by about that much, and those from the blank were mostly more negative than the measured ones.", "threshold_shift_of_all_cells_V": {"mean": -0.306, "standard_error": 0.077, "cells": 124, "mean_from_the_stack_with_no_layer": -0.094}, "r2SCAN": {"vacuum_step_hafnia_less_silica_eV": -1.481, "slab_gap_eV": 2.948, "highest_filled_state_shares": {"O": 0.95, "Si": 0.01, "Hf": 0.04, "Li": 0.01, "Sn": 0.0}, "lowest_empty_state_shares": {"O": 0.58, "Si": 0.02, "Hf": 0.08, "Li": 0.01, "Sn": 0.31}, "threshold_shift_V": 0.674, "largest_force_left_eV_per_angstrom": 0.082, "dopants": {"Li": {"effective_coordination_number": 2.99, "oxygen_bond_angstrom": 1.944, "share_of_its_oxygens_on_Si": 0.5, "share_of_its_oxygens_on_Hf": 0.67}, "Sn": {"effective_coordination_number": 4.57, "oxygen_bond_angstrom": 2.034, "share_of_its_oxygens_on_Si": 0.44, "share_of_its_oxygens_on_Hf": 0.67}}, "Si_O_Si_bridges": 43, "oxygens_on_one_Si": 10, "O_O_bonds": 0}, "HSE06_on_that_structure": {"vacuum_step_hafnia_less_silica_eV": -1.597, "slab_gap_eV": 4.019}, "structure_from_the_learned_potentials": {"cell_angstrom": [10.5, 10.5, 28.0], "elements": "O Si Si O O Si Si O O Si O O Si O O O O O Si O O O O O O O O O Si O O Si O O O Si Si O O O Si O O O Si O O Si O O Si Si Si O Si O O O O Si O O Si Si Si O Si Si O O O O Hf Hf O Hf Hf O O O Hf Hf O O O O O O O O O O Hf O O O Hf Hf Hf O O O O O O Hf O Hf O O O O O O O O O Hf Hf Hf O O O Hf O O O Hf O O Hf Hf Hf O O Hf O O Hf O O Hf O Hf O O Li O Sn Li O O Sn", "tags": "100010111110100100110000101010101110111100001000010111000110101000100110121112112212122212122221121221112221121211222221211111121211212222111122111111111", "positions_angstrom": [[10.391, 0.212, 10.074], [2.773, 7.508, 6.335], [5.548, 6.995, 7.139], [3.584, 1.217, 8.08], [0.498, 2.752, 9.838], [3.217, 6.475, 8.846], [0.16, 4.241, 10.42], [0.671, 10.407, 16.652], [2.457, 1.077, 10.408], [6.062, 9.885, 10.632], [8.155, 2.334, 9.758], [2.497, 7.604, 7.935], [1.025, 1.545, 16.387], [8.548, 8.969, 6.177], [0.393, 4.509, 6.914], [0.503, 9.814, 13.732], [6.854, 7.806, 7.651], [10.115, 5.268, 9.277], [3.88, 1.095, 9.64], [6.268, 0.12, 12.042], [9.142, 8.653, 8.748], [6.147, 5.694, 6.378], [2.276, 0.732, 5.948], [8.913, 0.657, 7.714], [1.494, 4.738, 11.132], [10.33, 0.14, 5.57], [0.633, 1.554, 12.211], [8.212, 4.478, 7.621], [0.883, 1.384, 10.612], [4.796, 1.503, 5.798], [9.33, 4.092, 11.362], [2.027, 4.667, 6.868], [2.716, 6.69, 10.39], [7.629, 2.497, 12.466], [4.914, 2.241, 10.128], [0.05, 9.358, 9.168], [5.32, 3.781, 9.856], [4.92, 1.524, 17.825], [4.668, 10.226, 9.88], [3.136, 8.764, 11.735], [6.69, 4.342, 7.078], [7.545, 0.778, 5.454], [4.416, 7.71, 6.183], [2.776, 3.269, 6.458], [0.397, 0.93, 13.675], [5.593, 3.934, 8.22], [2.401, 5.958, 5.9], [9.656, 5.201, 7.729], [9.346, 6.672, 7.118], [1.376, 1.62, 14.787], [8.824, 0.057, 6.182], [3.047, 5.248, 11.614], [1.863, 7.876, 11.296], [0.855, 8.403, 10.187], [1.202, 10.078, 6.275], [2.55, 5.073, 8.356], [4.798, 6.534, 8.5], [1.164, 7.13, 12.515], [4.061, 4.561, 10.514], [6.364, 1.635, 6.211], [6.665, 4.194, 10.669], [6.475, 1.238, 7.793], [7.946, 3.276, 11.106], [3.366, 1.736, 6.565], [7.773, 1.135, 8.776], [0.888, 9.844, 7.866], [4.558, 7.999, 12.106], [8.456, 7.984, 7.443], [6.737, 3.186, 5.966], [4.976, 8.506, 13.573], [7.317, 10.346, 9.712], [1.851, 8.677, 5.682], [4.597, 3.323, 18.397], [4.631, 2.228, 22.12], [6.258, 6.661, 15.303], [8.455, 3.232, 18.411], [3.064, 5.939, 17.17], [2.88, 1.08, 22.544], [10.277, 7.435, 15.377], [1.18, 5.21, 17.174], [2.878, 10.146, 21.017], [6.383, 10.144, 21.015], [10.294, 4.986, 14.91], [4.63, 3.481, 20.538], [2.752, 4.795, 13.183], [6.382, 8.771, 22.485], [9.881, 8.77, 22.496], [8.141, 8.733, 20.534], [9.352, 1.162, 14.236], [2.878, 6.332, 22.546], [8.2, 4.544, 16.66], [4.63, 0.756, 20.73], [9.878, 4.89, 21.021], [8.13, 6.009, 20.726], [6.381, 1.079, 22.543], [2.913, 9.987, 18.919], [8.389, 8.647, 18.424], [4.63, 7.479, 22.117], [6.444, 5.636, 16.998], [1.122, 8.733, 20.534], [8.133, 3.483, 20.537], [9.83, 9.973, 18.97], [10.229, 7.691, 17.987], [4.243, 6.41, 12.241], [1.129, 0.76, 20.728], [2.877, 4.892, 21.024], [4.629, 6.006, 20.731], [0.959, 3.471, 18.41], [7.699, 1.799, 17.339], [6.382, 3.521, 22.492], [4.626, 4.505, 16.753], [8.132, 0.76, 20.725], [2.579, 7.757, 17.887], [4.942, 6.773, 17.975], [1.129, 3.481, 20.541], [2.876, 8.772, 22.485], [6.38, 6.331, 22.544], [8.132, 2.226, 22.119], [6.38, 4.893, 21.02], [6.282, 8.608, 14.965], [4.631, 8.731, 20.534], [8.097, 9.436, 16.545], [2.919, 4.468, 18.865], [7.45, 0.764, 13.442], [6.435, 9.683, 18.786], [9.995, 2.286, 19.108], [9.803, 4.851, 18.783], [8.132, 7.479, 22.116], [6.29, 0.522, 15.002], [9.876, 3.518, 22.495], [1.096, 9.174, 18.332], [6.364, 0.481, 17.034], [1.127, 7.48, 22.118], [2.828, 6.423, 15.282], [9.877, 6.327, 22.546], [9.88, 10.141, 21.019], [9.88, 1.076, 22.546], [1.128, 6.007, 20.73], [4.439, 8.683, 18.372], [5.149, 9.206, 16.563], [10.37, 2.673, 16.671], [9.803, 5.949, 16.81], [2.88, 3.521, 22.496], [1.129, 2.226, 22.123], [7.858, 6.862, 17.715], [6.393, 4.272, 18.767], [4.279, 5.844, 14.104], [5.758, 8.315, 11.037], [9.68, 9.294, 15.135], [9.403, 3.339, 15.201], [2.158, 2.108, 17.43], [7.996, 9.23, 13.938], [1.283, 5.94, 14.112]]}, "structure_after_r2SCAN": {"cell_angstrom": [10.5, 10.5, 28.0], "elements": "O Si Si O O Si Si O O Si O O Si O O O O O Si O O O O O O O O O Si O O Si O O O Si Si O O O Si O O O Si O O Si O O Si Si Si O Si O O O O Si O O Si Si Si O Si Si O O O O Hf Hf O Hf Hf O O O Hf Hf O O O O O O O O O O Hf O O O Hf Hf Hf O O O O O O Hf O Hf O O O O O O O O O Hf Hf Hf O O O Hf O O O Hf O O Hf Hf Hf O O Hf O O Hf O O Hf O Hf O O Li O Sn Li O O Sn", "tags": "100010111110100100110000101010101110111100001000010111000110101000100110121112112212122212122221121221112221121211222221211111121211212222111122111111111", "positions_angstrom": [[10.398, 0.229, 10.058], [2.773, 7.508, 6.335], [5.548, 6.995, 7.139], [3.584, 1.217, 8.08], [0.538, 2.765, 9.762], [3.217, 6.475, 8.846], [0.18, 4.231, 10.396], [0.923, 10.341, 16.516], [2.483, 1.047, 10.385], [6.11, 9.859, 10.626], [8.166, 2.345, 9.734], [2.497, 7.604, 7.935], [1.241, 1.489, 16.293], [8.548, 8.969, 6.177], [0.393, 4.509, 6.914], [0.676, 9.873, 13.594], [6.854, 7.806, 7.651], [10.115, 5.268, 9.277], [3.913, 1.083, 9.632], [6.369, 0.041, 12.056], [9.142, 8.653, 8.748], [6.147, 5.694, 6.378], [2.276, 0.732, 5.948], [8.913, 0.657, 7.714], [1.504, 4.744, 11.104], [10.33, 0.14, 5.57], [0.689, 1.646, 12.137], [8.212, 4.478, 7.621], [0.916, 1.401, 10.55], [4.796, 1.503, 5.798], [9.355, 4.062, 11.34], [2.027, 4.667, 6.868], [2.731, 6.696, 10.385], [7.642, 2.482, 12.432], [4.944, 2.228, 10.129], [0.05, 9.358, 9.168], [5.331, 3.772, 9.848], [5.244, 1.496, 17.745], [4.713, 10.224, 9.885], [3.246, 8.744, 11.748], [6.69, 4.342, 7.078], [7.545, 0.778, 5.454], [4.416, 7.71, 6.183], [2.776, 3.269, 6.458], [0.531, 0.991, 13.593], [5.593, 3.934, 8.22], [2.401, 5.958, 5.9], [9.656, 5.201, 7.729], [9.346, 6.672, 7.118], [1.542, 1.641, 14.69], [8.824, 0.057, 6.182], [3.057, 5.242, 11.567], [1.935, 7.914, 11.294], [0.91, 8.45, 10.197], [1.202, 10.078, 6.275], [2.55, 5.073, 8.356], [4.798, 6.534, 8.5], [1.244, 7.158, 12.511], [4.053, 4.539, 10.47], [6.364, 1.635, 6.211], [6.675, 4.197, 10.659], [6.475, 1.238, 7.793], [7.958, 3.276, 11.082], [3.366, 1.736, 6.565], [7.773, 1.135, 8.776], [0.888, 9.844, 7.866], [4.664, 7.944, 12.081], [8.456, 7.984, 7.443], [6.737, 3.186, 5.966], [5.185, 8.383, 13.539], [7.35, 10.343, 9.702], [1.851, 8.677, 5.682], [5.06, 3.307, 18.333], [5.066, 2.155, 22.049], [6.734, 6.659, 15.267], [8.887, 3.118, 18.337], [3.453, 5.864, 17.078], [3.315, 1.006, 22.474], [10.698, 7.43, 15.314], [1.589, 5.123, 17.109], [3.313, 10.072, 20.946], [6.819, 10.07, 20.944], [10.56, 4.981, 14.932], [5.066, 3.408, 20.468], [2.799, 4.785, 13.134], [6.818, 8.698, 22.414], [10.316, 8.697, 22.426], [8.577, 8.66, 20.463], [9.508, 1.218, 14.176], [3.314, 6.259, 22.475], [8.56, 4.462, 16.618], [5.066, 0.683, 20.659], [10.314, 4.817, 20.95], [8.566, 5.935, 20.655], [6.817, 1.006, 22.472], [3.315, 9.904, 18.843], [8.792, 8.604, 18.348], [5.066, 7.405, 22.046], [6.857, 5.598, 16.933], [1.558, 8.659, 20.463], [8.568, 3.41, 20.466], [10.258, 9.904, 18.897], [10.631, 7.642, 17.908], [4.312, 6.365, 12.173], [1.565, 0.686, 20.657], [3.313, 4.818, 20.953], [5.065, 5.932, 20.66], [1.384, 3.377, 18.355], [8.044, 1.657, 17.391], [6.818, 3.447, 22.421], [5.047, 4.457, 16.663], [8.568, 0.686, 20.654], [2.978, 7.682, 17.793], [5.333, 6.688, 17.926], [1.565, 3.408, 20.47], [3.312, 8.698, 22.414], [6.816, 6.257, 22.473], [8.568, 2.153, 22.048], [6.816, 4.819, 20.95], [6.564, 8.562, 14.861], [5.067, 8.658, 20.463], [8.449, 9.359, 16.463], [3.348, 4.378, 18.782], [7.636, 0.728, 13.376], [6.833, 9.618, 18.721], [10.428, 2.202, 19.086], [10.232, 4.76, 18.714], [8.568, 7.405, 22.046], [6.557, 0.477, 14.97], [10.312, 3.445, 22.424], [1.502, 9.12, 18.224], [6.668, 0.414, 16.992], [1.562, 7.406, 22.047], [3.148, 6.385, 15.213], [10.313, 6.254, 22.475], [10.316, 10.067, 20.948], [10.316, 1.002, 22.475], [1.564, 5.934, 20.659], [4.829, 8.578, 18.321], [5.514, 9.122, 16.519], [10.611, 2.632, 16.652], [10.179, 5.87, 16.814], [3.316, 3.448, 22.425], [1.565, 2.152, 22.052], [8.278, 6.791, 17.701], [6.832, 4.236, 18.717], [4.392, 5.645, 13.952], [5.82, 8.276, 10.97], [9.969, 9.245, 15.042], [9.635, 3.364, 15.186], [2.421, 1.975, 17.302], [8.275, 9.205, 13.841], [1.484, 6.036, 14.136]]}, "run_times": ["melt and quench of 2 cells with the learned potential PET-MAD, 64 runs (153 atoms): 2,410 to 6,810 s each on 4 vCPUs (AMD EPYC, Intel Xeon).", "r²SCAN relaxation, 128 runs (153 atoms): 100 to 807 s each on 16 vCPUs (AMD EPYC, Intel Xeon).", "HSE06 single point, 4 runs (153 atoms): 536 to 932 s each on 16 vCPUs (AMD EPYC, Intel Xeon)."]}